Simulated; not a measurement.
{"formula": "Sr2Pd6Ge", "space_group": "C2/m", "property": "band gap", "method": {"name": "HSE06, without phonons or spin–orbit coupling", "program": "dft", "known_error": "In our tests HSE06 closed several narrow gaps, of up to 0.3 eV, and an optical one of 0.75 eV. A zero can also be false where the real crystal has a lower symmetry."}, "structure": {"cell": {"a": 10.046, "b": 5.778, "c": 6.14, "beta": 105.5}, "sites": [["Sr", "4i", 0.3617, 0, 0.1692], ["Pd", "4i", 0.1155, 0, 0.6893], ["Pd", "8j", 0.1385, 0.2543, 0.3127], ["Ge", "2a", 0, 0, 0]], "relaxed_in": "r²SCAN", "starting_structure": "a calculated one from the Alexandria database"}, "values": {"band_gap_eV": 0.0}, "ground_state": {"method": "r²SCAN", "program": "dft", "energy_above_hull_meV_per_atom": 24, "band_gap_eV": 0.0, "magnetic_order": "none"}, "notes_on_the_results": {"notes": ["The remaining notes are on the crystal's structure and ground state.", "The crystal lies 24 meV per atom above another structure of this formula, one built by analogy with a form of Ac₂Pd₆Ge, in space group Fm-3m."]}, "run_times": {"this_property": ["HSE06 single point with band energies (9 atoms, 98 k-points, bands at 8 k-points): 2.8 min on 16 vCPUs (AMD EPYC)."]}}